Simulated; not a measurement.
{"material": "amorphous In₅₁Si₂₆Sn₂₃ oxide", "nominal_atomic_percent": {"In": 18.58, "O": 63.57, "Si": 9.47, "Sn": 8.38}, "how_its_cells_were_made": "The learned potential PET-MAD-S 1.6 cooled 6 melts of about 97 atoms (starting temperature 3400 to 4200 K) at 74 to 92 K/ps, with its pressure corrected to DFT's, to 45% of their starting temperature, and then to 300 K in a few ps. VASP, in r²SCAN+rVV10 without spin, then relaxed each glass's atoms and volume at 0 K. Springs kept the hot anions from pairing. So fast a quench leaves more disorder than a real glass has, and the composition may really crystallise or unmix.", "cell": "Number 1 of 6. One cell's values scatter about the glass's.", "atoms_in_the_cell": {"In": 18, "O": 61, "Si": 9, "Sn": 8}, "structure": {"method": "A learned potential's quench, last relaxed in r²SCAN+rVV10 by our DFT code.", "cubic_cell_side_angstrom": 10.739, "positions_angstrom": {"In": [[3.37, 10.05, 5.45], [7.2, 8.06, 10.03], [0.63, 5.05, 6.89], [3.97, 7.08, 10.67], [1.06, 4.65, 10.53], [6.54, 3.61, 10.7], [2.84, 0.22, 2.23], [8.75, 6.21, 1.89], [0.79, 7.98, 3.7], [1.92, 10.51, 9.25], [10.46, 7.59, 9.38], [9.5, 1.93, 7.17], [9.03, 1.02, 10.26], [5.99, 2.57, 7.6], [5.38, 8.45, 3.05], [8.63, 9.46, 2.41], [7.25, 0.1, 4.95], [3.93, 5.12, 6.06]], "O": [[0.29, 1.1, 5.81], [6.11, 0.72, 6.69], [4.23, 6.28, 1.99], [5.04, 2.56, 9.62], [2.55, 4.15, 2.33], [1.43, 8.42, 8.06], [8.1, 6.31, 7.96], [6.86, 3.6, 6.06], [0.42, 3.13, 7.62], [9.13, 2.77, 5.17], [7.58, 4.63, 3.75], [3.84, 8.39, 6.73], [9.77, 10.66, 1.15], [1.13, 9.15, 5.3], [3.54, 9.38, 3.42], [8.7, 10.61, 6.6], [6.54, 8.54, 7.96], [2.01, 3.76, 5.55], [2.13, 10.68, 7.15], [10.62, 0.33, 8.51], [5.12, 6.76, 4.58], [2.6, 1.84, 8.78], [6.72, 10.22, 2.71], [10.16, 2.82, 10.65], [6.79, 6.92, 2.36], [1.06, 9.56, 2.37], [5.59, 10.66, 9.31], [2.07, 6.35, 0.79], [4.54, 4.17, 4.36], [5.68, 9.43, 5.04], [3.97, 3.56, 7.54], [9.91, 6.08, 5.92], [1.47, 1.65, 3.27], [10.55, 4.87, 1.52], [0.31, 5.69, 8.92], [3.42, 6.75, 8.79], [3.33, 1.47, 5.43], [4.64, 0.35, 0.99], [9.46, 2.59, 2.51], [6.93, 4.14, 8.72], [6.95, 1.97, 3.93], [5.52, 8.63, 0.49], [8.22, 4.42, 0.91], [4.21, 1.6, 3.04], [2.01, 6.42, 3.55], [0.62, 9.05, 10.47], [8.94, 7.37, 0.13], [1.57, 0.52, 0.53], [5.61, 5.97, 7.15], [2.95, 4.16, 10.06], [9.66, 8.24, 7.48], [9.6, 7.75, 2.98], [3.4, 9.33, 10.18], [7.95, 1.68, 8.53], [7.3, 1.73, 0.66], [2.29, 6.32, 6.57], [6.09, 6.27, 9.81], [8.23, 9.85, 9.69], [7.77, 7.62, 5.62], [5.64, 3.67, 1.82], [9.2, 10.69, 3.98]], "Si": [[4.83, 10.01, 10.54], [0.53, 10.07, 0.95], [2.72, 7.54, 7.61], [8.85, 7.04, 6.66], [7.61, 3.31, 4.7], [2.63, 5.76, 2.23], [6.65, 5.67, 8.37], [9.58, 3.56, 1.24], [3.6, 3.08, 9.11]], "Sn": [[1.97, 2.0, 6.8], [5.98, 1.54, 2.14], [2.98, 2.93, 3.89], [7.18, 10.45, 8.08], [5.84, 7.8, 6.21], [10.34, 1.57, 3.94], [0.09, 9.87, 6.83], [5.75, 5.29, 3.13]]}}, "density": {"method": "The volume that VASP's r²SCAN+rVV10 gave after the learned potential's quench.", "known_error": "It was 4% from the measured density (root mean square) in 45 oxide glasses and dense films.", "g_per_cm3": 5.69}, "thermal_conductivity": {"method": "Calculated by the harmonic theory of Allen and Feldman, in r²SCAN+rVV10 without spin, by our plane-wave PAW DFT code. That relaxed the cell's atoms again at its volume, to 0.003 eV/Å, and found its force constants by perturbation theory, at 500 eV and Γ. They were interpolated to 4×4×4 wavevectors, with the long-ranged forces of the Born charges. A mode's diffusivity sums its couplings to the others by the heat flux, and we gave that sum's delta function a Gaussian's standard deviation of 1.2 meV, which is four spacings of the lower half of the modes. The modes have Bose–Einstein statistics, and the structure is frozen at every temperature. Anharmonicity, the long free paths of sound waves, any electrons' heat and a film's interfaces are left out.", "known_error": "It usually reads low, and it failed its check on films. For about 55 bulk oxide glasses at room temperature, it gave a median 0.8 of the measured value, and 0.65 to 1.1 for eight in ten. About a quarter of those were measured as diffusivities, which we multiplied by our own heat capacities. For 19 oxide and nitride films the median was 0.8 too, but that range was 0.5 to 1.6, and it predicted the changes between one laboratory's films no better than assuming none. In–Zn and In–Ga–Zn oxides read 0.45 to 0.75, and no oxide of Hf or Zr could be checked. Other temperatures are nearly unchecked, and the cold values can be much lower still, as Si₃N₄'s was at 100 K.", "at_300_k_w_per_m_k": 0.638, "along_x_y_and_z_at_300_k_w_per_m_k": [0.645, 0.654, 0.614], "by_temperature_w_per_m_k": {"100 K": 0.369, "150 K": 0.478, "200 K": 0.552, "250 K": 0.602, "300 K": 0.638, "400 K": 0.682, "500 K": 0.707, "600 K": 0.723}}, "dielectric_response": {"method": "Perturbation theory in r²SCAN+rVV10 by our DFT code, on a shifted 2×2×2 mesh, with the ions' part from the harmonic modes at Γ. One soft mode can dominate that part in a cell.", "known_error": "These weren't themselves checked against measurements. In 356 oxide cells both constants were a median 2% above those of a method in VASP, whose static constant erred by about 25% against measured oxides. That one was 1.6 to 1.8 times too high for five of nine films with much La or Zr, and only 0.4 to 0.6 of the four highest measured constants, those of Nb₂O₅, SrTa₂O₆, LaLuO₃ and a bismuth borate.", "electronic_dielectric_constant": 3.73, "static_dielectric_constant": 12.8, "mean_born_charges_e": {"In": 3.3, "O": -1.98, "Si": 3.22, "Sn": 4.03}}, "run_times": ["r²SCAN+rVV10 relaxation, perturbation theory with a field and Allen–Feldman sums in our DFT code (96 atoms): 557 s on 16 vCPUs (AMD EPYC)."]}